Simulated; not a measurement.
{"material": "amorphous Tm₁O₁.₂₉N₀.₁₄ on Ge", "family": "amorphous insulators on silicon, germanium and other cubic channels", "design": {"channel": "Ge", "host": "Tm", "guest": null, "share": 0.5, "nitrogen": 0.1}, "what": "one periodic stack of amorphous Tm₁O₁.₂₉N₀.₁₄ and Ge(001), with two interfaces", "formula": "Tm51Ge88N9O79", "method": "A stack is periodic, with two abrupt interfaces on Ge(001), and has no native oxide, interlayer, hydrogen or fixed charge. The insulator has just enough extra anions to take the electrons of the faces' cut bonds. The insulator was melted and quenched between the faces by the learned potential PET-MAD, with every mass set to 25 u, under restraints that keep the channel whole, its back bonds free of anions, the anions apart and the film unpolarised. Then r²SCAN relaxed it for up to about eight steps at one k-point, with the channel's inner planes held, and lined up the two sides by the potentials at their atoms. The insulator's edges are medians over 6 cells of the glass alone, which PET-MAD quenched and r²SCAN relaxed. They are from PBE0 with 1/ε∞ of exact exchange, in one snapshot of PET-MAD's zero-point and 300 K vibrations. The channel's edges are HSE06's at r²SCAN's lattice, with the valence edge raised as spin–orbit coupling raises r²SCAN's. The code is our DFT code, but for the channel's lattice and spin–orbit shift and the glass's ε∞, which are VASP's.", "check_against_measurements": {"summary": "This method failed its check, against internal photoemission from one group on 12 channels and photoemission from seven groups on silicon. Between channels, a change in the insulator's conduction edge over the channel's valence edge was 0.68 eV off (root mean square), where 0.5 was allowed and predicting no change gives 0.70. A change of insulator was 0.69 eV off for electrons, against 0.64, and 0.87 for holes, against 0.92. Without silica, both were about twice as far off as predicting no change. Against internal photoemission, the conduction edges of insulators other than silica lay 0.5 eV too low on silicon, on average, and 0.5 eV too high on germanium. Barriers for holes were 0.7 eV too high on average, and Al₂O₃'s and HfO₂'s on silicon 0.9 to 2.3 eV too high. Nine of the alloy channels weren't compared, SiGe among them. The channel's gap, which the barrier for electrons subtracts, is unchecked, as are the density, the permittivity and the bonds.", "properties": {}}, "known_limit": "Where our DFT code holds a lanthanide's 4f shell in the core, it uses pslibrary's PAW files with an added f projector. That projector was set by agreement with VASP, so a repeat in VASP isn't wholly independent.", "caveats": ["The potential feels no long-range field, and it sets where the ions near the interface end up, and so the interface's dipole. Melting eight pairs again in r²SCAN moved their mean barriers by up to 0.7 eV, and the standard errors leave that out.", "A stack has a gap if r²SCAN gives it over 0.3 eV at its one k-point. The others are averaged in, and the mean is unsound if they are the majority.", "The learned potential treated Tm as Lu. DFT has Tm with its 4f shell in the core, so the edges leave out any 4f levels.", "By our own rule, a cell is partly crystallised if its cations' strongest Bragg peak is over half a perfect crystal's. Glassy ones have 0.15 to 0.4 of it, and some lie between.", "The hybrid's gaps of these glasses can miss those of real films by about 2 eV either way. Silica's is 9.9 eV against a measured 8.9 (Afanas'ev and Stesmans, 2000)."], "this_stack": {"electron_barrier_ev": 2.855, "hole_barrier_ev": 0.905, "r2scan_gap_at_one_k_point_ev": 0.035}, "mean_of_all_stacks": {"electron_barrier_ev": 2.286, "hole_barrier_ev": 1.475, "percent_with_a_gap": 50.0}, "partly_crystallised": false, "strongest_bragg_peak_of_the_cations": 0.399, "mean_atom_of_the_channel_faces": {"bonds_to_insulator_anions": 1.688, "bonds_to_insulator_cations": 0.0, "bonds_along_the_face": 0.25, "share_with_under_four_bonds": 0.062}, "largest_force_left_ev_angstrom": 0.394, "quench_ps": 13.8, "structure_from_learned_potential": {"lattice_angstrom": [[11.361, 0.0, 0.0], [0.0, 11.361, 0.0], [0.0, 0.0, 31.373]], "sites_fractional": [["Ge", 0.9827, 0.966, 0.4607], ["Ge", 0.2398, 0.2817, 0.4394], ["Ge", 0.9359, 0.457, 0.4554], ["Ge", 0.2681, 0.7567, 0.4546], ["Ge", 0.4768, 0.9842, 0.4503], ["Ge", 0.7927, 0.284, 0.4465], ["Ge", 0.495, 0.4441, 0.4599], ["Ge", 0.7453, 0.8003, 0.4593], ["Ge", 0.1006, 0.3999, 0.4022], ["Ge", 0.3624, 0.1257, 0.4073], ["Ge", 0.1232, 0.8662, 0.4104], ["Ge", 0.3916, 0.6141, 0.414], ["Ge", 0.6287, 0.3649, 0.4052], ["Ge", 0.8918, 0.1211, 0.4098], ["Ge", 0.6216, 0.885, 0.4041], ["Ge", 0.8563, 0.6338, 0.4165], ["Ge", 0.0, 0.2496, 0.3607], ["Ge", 0.2424, 0.996, 0.363], ["Ge", 0.9934, 0.7425, 0.3658], ["Ge", 0.2543, 0.5098, 0.3634], ["Ge", 0.4962, 0.2433, 0.362], ["Ge", 0.7552, 0.0076, 0.363], ["Ge", 0.4998, 0.7468, 0.3637], ["Ge", 0.7476, 0.5059, 0.3639], ["Ge", 0.125, 0.125, 0.3169], ["Ge", 0.375, 0.375, 0.3169], ["Ge", 0.125, 0.625, 0.3169], ["Ge", 0.375, 0.875, 0.3169], ["Ge", 0.625, 0.125, 0.3169], ["Ge", 0.875, 0.375, 0.3169], ["Ge", 0.625, 0.625, 0.3169], ["Ge", 0.875, 0.875, 0.3169], ["Ge", 0.0, 0.0, 0.2716], ["Ge", 0.25, 0.25, 0.2716], ["Ge", 0.0, 0.5, 0.2716], ["Ge", 0.25, 0.75, 0.2716], ["Ge", 0.5, 0.0, 0.2716], ["Ge", 0.75, 0.25, 0.2716], ["Ge", 0.5, 0.5, 0.2716], ["Ge", 0.75, 0.75, 0.2716], ["Ge", 0.125, 0.375, 0.2263], ["Ge", 0.375, 0.125, 0.2263], ["Ge", 0.125, 0.875, 0.2263], ["Ge", 0.375, 0.625, 0.2263], ["Ge", 0.625, 0.375, 0.2263], ["Ge", 0.875, 0.125, 0.2263], ["Ge", 0.625, 0.875, 0.2263], ["Ge", 0.875, 0.625, 0.2263], ["Ge", 0.0, 0.25, 0.1811], ["Ge", 0.25, 0.0, 0.1811], ["Ge", 0.0, 0.75, 0.1811], ["Ge", 0.25, 0.5, 0.1811], ["Ge", 0.5, 0.25, 0.1811], ["Ge", 0.75, 0.0, 0.1811], ["Ge", 0.5, 0.75, 0.1811], ["Ge", 0.75, 0.5, 0.1811], ["Ge", 0.125, 0.125, 0.1358], ["Ge", 0.375, 0.375, 0.1358], ["Ge", 0.125, 0.625, 0.1358], ["Ge", 0.375, 0.875, 0.1358], ["Ge", 0.625, 0.125, 0.1358], ["Ge", 0.875, 0.375, 0.1358], ["Ge", 0.625, 0.625, 0.1358], ["Ge", 0.875, 0.875, 0.1358], ["Ge", 0.0043, 0.9967, 0.0909], ["Ge", 0.2565, 0.2452, 0.0907], ["Ge", 0.0028, 0.4922, 0.0885], ["Ge", 0.2595, 0.7435, 0.091], ["Ge", 0.5077, 0.9947, 0.0875], ["Ge", 0.7535, 0.2481, 0.0866], ["Ge", 0.5081, 0.492, 0.0921], ["Ge", 0.7541, 0.7444, 0.0876], ["Ge", 0.1345, 0.3685, 0.045], ["Ge", 0.3849, 0.1245, 0.0445], ["Ge", 0.1402, 0.8734, 0.0479], ["Ge", 0.3904, 0.6193, 0.0477], ["Ge", 0.6218, 0.3722, 0.0412], ["Ge", 0.8845, 0.1174, 0.0426], ["Ge", 0.6357, 0.8715, 0.0385], ["Ge", 0.8631, 0.5975, 0.0398], ["Ge", 0.0397, 0.2147, 0.9996], ["Ge", 0.2465, 0.013, 0.0001], ["Ge", 0.9934, 0.7508, 0.0142], ["Ge", 0.2832, 0.4816, 0.0018], ["Ge", 0.4854, 0.2618, 0.9935], ["Ge", 0.8016, 0.9635, 0.9949], ["Ge", 0.537, 0.7092, 0.9982], ["Ge", 0.678, 0.5352, 0.9916], ["Tm", 0.6735, 0.1088, 0.9067], ["Tm", 0.3279, 0.3183, 0.7162], ["O", 0.2062, 0.1663, 0.7242], ["Tm", 0.6727, 0.0217, 0.6208], ["N", 0.8024, 0.5201, 0.8062], ["O", 0.6553, 0.7584, 0.5025], ["Tm", 0.0414, 0.557, 0.5651], ["Tm", 0.1337, 0.0867, 0.6702], ["N", 0.5595, 0.96, 0.8878], ["O", 0.653, 0.8296, 0.8156], ["O", 0.8027, 0.2652, 0.7473], ["O", 0.9175, 0.0561, 0.7796], ["O", 0.4302, 0.9418, 0.7475], ["Tm", 0.1243, 0.1739, 0.5405], ["Tm", 0.6708, 0.6622, 0.7845], ["O", 0.5629, 0.1844, 0.9549], ["Tm", 0.9196, 0.853, 0.6436], ["Tm", 0.9512, 0.8627, 0.9127], ["O", 0.0072, 0.2915, 0.9522], ["O", 0.619, 0.1558, 0.6748], ["O", 0.7378, 0.0496, 0.8434], ["Tm", 0.7986, 0.1991, 0.8133], ["Tm", 0.7773, 0.7644, 0.5606], ["O", 0.2912, 0.867, 0.8729], ["N", 0.9109, 0.8493, 0.9826], ["O", 0.0193, 0.7137, 0.6804], ["N", 0.2501, 0.5723, 0.9569], ["O", 0.2113, 0.1982, 0.8133], ["O", 0.5779, 0.6205, 0.8517], ["O", 0.8363, 0.9416, 0.5869], ["O", 0.1125, 0.5726, 0.8313], ["N", 0.156, 0.1249, 0.975], ["O", 0.5575, 0.923, 0.6659], ["O", 0.6692, 0.0508, 0.7555], ["Tm", 0.0248, 0.8283, 0.7434], ["O", 0.9829, 0.2074, 0.6713], ["Tm", 0.292, 0.0579, 0.7725], ["O", 0.0152, 0.9652, 0.6984], ["O", 0.3391, 0.708, 0.7927], ["O", 0.155, 0.9384, 0.7893], ["Tm", 0.3331, 0.077, 0.5995], ["O", 0.164, 0.1642, 0.6073], ["Tm", 0.4483, 0.0568, 0.6919], ["O", 0.9277, 0.4538, 0.6057], ["Tm", 0.1384, 0.8243, 0.5575], ["O", 0.5588, 0.5041, 0.779], ["O", 0.7525, 0.2415, 0.4992], ["Tm", 0.8756, 0.1047, 0.7131], ["Tm", 0.5647, 0.5173, 0.5683], ["O", 0.9741, 0.265, 0.8296], ["O", 0.2935, 0.9761, 0.6617], ["O", 0.3873, 0.8609, 0.4703], ["O", 0.4113, 0.416, 0.5946], ["O", 0.1852, 0.6716, 0.5997], ["Tm", 0.7676, 0.5425, 0.6349], ["O", 0.1615, 0.2646, 0.4861], ["O", 0.1426, 0.3694, 0.8829], ["Tm", 0.3898, 0.7653, 0.7318], ["Tm", 0.8642, 0.4403, 0.7478], ["Tm", 0.4464, 0.5191, 0.9208], ["O", 0.3208, 0.6163, 0.8792], ["O", 0.7181, 0.1515, 0.57], ["Tm", 0.5711, 0.9976, 0.8141], ["O", 0.6053, 0.2601, 0.8104], ["O", 0.5141, 0.3545, 0.6995], ["Tm", 0.9362, 0.3406, 0.8931], ["Tm", 0.383, 0.0141, 0.8949], ["O", 0.3133, 0.9139, 0.5644], ["Tm", 0.8547, 0.0657, 0.5395], ["Tm", 0.396, 0.2578, 0.8301], ["Tm", 0.1909, 0.77, 0.8287], ["O", 0.1554, 0.3992, 0.565], ["N", 0.8475, 0.9063, 0.4841], ["O", 0.3126, 0.4009, 0.7898], ["Tm", 0.2251, 0.2754, 0.9327], ["O", 0.3413, 0.1961, 0.8945], ["Tm", 0.1343, 0.5529, 0.8999], ["O", 0.6046, 0.8703, 0.5823], ["Tm", 0.5306, 0.2884, 0.6361], ["Tm", 0.0618, 0.3253, 0.6247], ["Tm", 0.288, 0.7604, 0.9279], ["Tm", 0.1311, 0.3805, 0.8098], ["Tm", 0.9257, 0.6253, 0.8422], ["O", 0.3659, 0.2084, 0.6583], ["N", 0.524, 0.3984, 0.5134], ["O", 0.967, 0.7296, 0.5609], ["O", 0.7425, 0.5745, 0.5638], ["Tm", 0.6767, 0.8868, 0.7202], ["O", 0.7639, 0.7327, 0.6313], ["O", 0.7485, 0.5042, 0.702], ["O", 0.3416, 0.3888, 0.4612], ["O", 0.3374, 0.1899, 0.5419], ["N", 0.5785, 0.7189, 0.7247], ["Tm", 0.3209, 0.3685, 0.5357], ["O", 0.9984, 0.7768, 0.8101], ["O", 0.7953, 0.0098, 0.9414], ["Tm", 0.4046, 0.5525, 0.8186], ["O", 0.8253, 0.8101, 0.7541], ["O", 0.9535, 0.2205, 0.5609], ["Tm", 0.8427, 0.9023, 0.8174], ["O", 0.4054, 0.0672, 0.8277], ["O", 0.0999, 0.7467, 0.9042], ["O", 0.0862, 0.9115, 0.6156], ["O", 0.4662, 0.4106, 0.8658], ["O", 0.4887, 0.7143, 0.9426], ["O", 0.5702, 0.5628, 0.64], ["O", 0.0469, 0.0155, 0.5113], ["O", 0.4604, 0.6741, 0.5735], ["Tm", 0.1455, 0.5691, 0.7089], ["O", 0.7603, 0.2847, 0.8771], ["Tm", 0.4702, 0.8341, 0.5383], ["Tm", 0.5504, 0.5337, 0.7086], ["O", 0.7934, 0.9716, 0.6742], ["O", 0.6391, 0.5018, 0.9386], ["Tm", 0.6112, 0.2372, 0.74], ["O", 0.944, 0.4678, 0.5116], ["N", 0.3774, 0.3699, 0.9705], ["O", 0.0525, 0.4557, 0.7497], ["O", 0.6747, 0.377, 0.6009], ["O", 0.9462, 0.5213, 0.8977], ["O", 0.3419, 0.5268, 0.7037], ["Tm", 0.5491, 0.7533, 0.6353], ["Tm", 0.3239, 0.5571, 0.629], ["Tm", 0.6497, 0.43, 0.8432], ["O", 0.3146, 0.932, 0.9587], ["O", 0.1976, 0.7553, 0.7233], ["Tm", 0.0611, 0.0864, 0.8213], ["O", 0.2027, 0.7197, 0.5026], ["O", 0.8212, 0.7742, 0.8759], ["O", 0.5357, 0.026, 0.4997], ["Tm", 0.8174, 0.3548, 0.5564], ["O", 0.4307, 0.1855, 0.7498], ["O", 0.974, 0.987, 0.8663], ["Tm", 0.5619, 0.1871, 0.5341], ["Tm", 0.1995, 0.807, 0.6551], ["Tm", 0.6266, 0.781, 0.8835], ["O", 0.3712, 0.7278, 0.659], ["O", 0.5123, 0.1244, 0.5961], ["O", 0.1677, 0.454, 0.6562]]}, "structure_after_r2scan": {"lattice_angstrom": [[11.361, 0.0, 0.0], [0.0, 11.361, 0.0], [0.0, 0.0, 31.373]], "sites_fractional": [["Ge", 0.9769, 0.9583, 0.4579], ["Ge", 0.2346, 0.2854, 0.4428], ["Ge", 0.9328, 0.4559, 0.4552], ["Ge", 0.2674, 0.7617, 0.4538], ["Ge", 0.4776, 0.9874, 0.4501], ["Ge", 0.7898, 0.2866, 0.4461], ["Ge", 0.4944, 0.4467, 0.4588], ["Ge", 0.7365, 0.7985, 0.4587], ["Ge", 0.0978, 0.3977, 0.4024], ["Ge", 0.3585, 0.1285, 0.4092], ["Ge", 0.1219, 0.8654, 0.408], ["Ge", 0.3882, 0.6165, 0.4132], ["Ge", 0.6271, 0.3671, 0.4035], ["Ge", 0.8868, 0.1218, 0.4092], ["Ge", 0.6171, 0.8855, 0.4027], ["Ge", 0.854, 0.6334, 0.4163], ["Ge", 0.9992, 0.2479, 0.3606], ["Ge", 0.2434, 0.9975, 0.363], ["Ge", 0.9907, 0.7406, 0.3653], ["Ge", 0.2522, 0.5076, 0.364], ["Ge", 0.4937, 0.2434, 0.3626], ["Ge", 0.7543, 0.0058, 0.3628], ["Ge", 0.4977, 0.7458, 0.3629], ["Ge", 0.7487, 0.5061, 0.3632], ["Ge", 0.125, 0.125, 0.3169], ["Ge", 0.375, 0.375, 0.3169], ["Ge", 0.125, 0.625, 0.3169], ["Ge", 0.375, 0.875, 0.3169], ["Ge", 0.625, 0.125, 0.3169], ["Ge", 0.875, 0.375, 0.3169], ["Ge", 0.625, 0.625, 0.3169], ["Ge", 0.875, 0.875, 0.3169], ["Ge", 0.0, 0.0, 0.2716], ["Ge", 0.25, 0.25, 0.2716], ["Ge", 0.0, 0.5, 0.2716], ["Ge", 0.25, 0.75, 0.2716], ["Ge", 0.5, 0.0, 0.2716], ["Ge", 0.75, 0.25, 0.2716], ["Ge", 0.5, 0.5, 0.2716], ["Ge", 0.75, 0.75, 0.2716], ["Ge", 0.125, 0.375, 0.2263], ["Ge", 0.375, 0.125, 0.2263], ["Ge", 0.125, 0.875, 0.2263], ["Ge", 0.375, 0.625, 0.2263], ["Ge", 0.625, 0.375, 0.2263], ["Ge", 0.875, 0.125, 0.2263], ["Ge", 0.625, 0.875, 0.2263], ["Ge", 0.875, 0.625, 0.2263], ["Ge", 0.0, 0.25, 0.1811], ["Ge", 0.25, 0.0, 0.1811], ["Ge", 0.0, 0.75, 0.1811], ["Ge", 0.25, 0.5, 0.1811], ["Ge", 0.5, 0.25, 0.1811], ["Ge", 0.75, 0.0, 0.1811], ["Ge", 0.5, 0.75, 0.1811], ["Ge", 0.75, 0.5, 0.1811], ["Ge", 0.125, 0.125, 0.1358], ["Ge", 0.375, 0.375, 0.1358], ["Ge", 0.125, 0.625, 0.1358], ["Ge", 0.375, 0.875, 0.1358], ["Ge", 0.625, 0.125, 0.1358], ["Ge", 0.875, 0.375, 0.1358], ["Ge", 0.625, 0.625, 0.1358], ["Ge", 0.875, 0.875, 0.1358], ["Ge", 0.0047, 0.9964, 0.0913], ["Ge", 0.254, 0.2472, 0.0911], ["Ge", 0.0024, 0.4926, 0.0892], ["Ge", 0.2579, 0.7441, 0.0919], ["Ge", 0.5059, 0.9972, 0.0883], ["Ge", 0.7527, 0.2485, 0.0881], ["Ge", 0.5073, 0.4913, 0.0927], ["Ge", 0.7526, 0.7474, 0.0881], ["Ge", 0.133, 0.3697, 0.0448], ["Ge", 0.3826, 0.1279, 0.0454], ["Ge", 0.141, 0.8739, 0.0479], ["Ge", 0.3867, 0.619, 0.0491], ["Ge", 0.6197, 0.3687, 0.0425], ["Ge", 0.8841, 0.1201, 0.0444], ["Ge", 0.6329, 0.8754, 0.0391], ["Ge", 0.8615, 0.5978, 0.0416], ["Ge", 0.0368, 0.2141, 0.9998], ["Ge", 0.2457, 0.0159, 0.0012], ["Ge", 0.984, 0.7569, 0.0177], ["Ge", 0.2792, 0.4866, 0.0017], ["Ge", 0.4771, 0.267, 0.9931], ["Ge", 0.7995, 0.9691, 0.997], ["Ge", 0.5342, 0.7111, 0.0016], ["Ge", 0.6749, 0.5381, 0.9971], ["Tm", 0.6759, 0.1214, 0.9084], ["Tm", 0.3176, 0.3227, 0.7181], ["O", 0.2154, 0.1543, 0.7218], ["Tm", 0.6646, 0.0317, 0.6184], ["N", 0.8082, 0.5288, 0.8051], ["O", 0.6453, 0.7608, 0.502], ["Tm", 0.0253, 0.573, 0.5624], ["Tm", 0.135, 0.093, 0.6655], ["N", 0.5687, 0.9572, 0.8887], ["O", 0.6561, 0.8118, 0.8146], ["O", 0.7992, 0.27, 0.7463], ["O", 0.9094, 0.0583, 0.779], ["O", 0.4348, 0.9462, 0.7491], ["Tm", 0.1282, 0.1551, 0.5374], ["Tm", 0.7042, 0.6699, 0.7674], ["O", 0.5473, 0.183, 0.954], ["Tm", 0.9143, 0.869, 0.6433], ["Tm", 0.9511, 0.8751, 0.914], ["O", 0.0012, 0.2884, 0.9525], ["O", 0.6065, 0.1613, 0.6753], ["O", 0.7136, 0.0436, 0.8452], ["Tm", 0.7842, 0.1958, 0.8126], ["Tm", 0.7679, 0.7719, 0.5607], ["O", 0.2885, 0.8776, 0.8765], ["N", 0.9043, 0.8529, 0.9848], ["O", 0.0195, 0.7305, 0.6791], ["N", 0.2293, 0.588, 0.9632], ["O", 0.2073, 0.2016, 0.8127], ["O", 0.5669, 0.6082, 0.8662], ["O", 0.826, 0.9493, 0.5849], ["O", 0.1137, 0.581, 0.8328], ["N", 0.1508, 0.1222, 0.9756], ["O", 0.5467, 0.9356, 0.663], ["O", 0.6647, 0.0593, 0.7593], ["Tm", 0.0222, 0.8444, 0.743], ["O", 0.9953, 0.2271, 0.6708], ["Tm", 0.2884, 0.0598, 0.775], ["O", 0.0125, 0.9798, 0.6964], ["O", 0.3391, 0.7301, 0.7982], ["O", 0.1465, 0.9458, 0.7917], ["Tm", 0.3384, 0.0862, 0.5972], ["O", 0.1687, 0.1823, 0.6025], ["Tm", 0.4332, 0.0646, 0.692], ["O", 0.9329, 0.4552, 0.6062], ["Tm", 0.1256, 0.8402, 0.5539], ["O", 0.5618, 0.5354, 0.7811], ["O", 0.7472, 0.2453, 0.4979], ["Tm", 0.8819, 0.1201, 0.7114], ["Tm", 0.569, 0.5214, 0.5687], ["O", 0.9646, 0.2738, 0.8272], ["O", 0.292, 0.9788, 0.6567], ["O", 0.3868, 0.8647, 0.4686], ["O", 0.4156, 0.4173, 0.5919], ["O", 0.1658, 0.6912, 0.5959], ["Tm", 0.7678, 0.5547, 0.6381], ["O", 0.1617, 0.2849, 0.492], ["O", 0.1343, 0.3738, 0.8843], ["Tm", 0.3808, 0.7656, 0.7345], ["Tm", 0.8737, 0.4405, 0.7487], ["Tm", 0.4612, 0.5258, 0.9172], ["O", 0.3191, 0.6201, 0.8828], ["O", 0.7223, 0.164, 0.5686], ["Tm", 0.5569, 0.9785, 0.8091], ["O", 0.6054, 0.2777, 0.8078], ["O", 0.5009, 0.3642, 0.7006], ["Tm", 0.9315, 0.3441, 0.8928], ["Tm", 0.3869, 0.0218, 0.8969], ["O", 0.3053, 0.9271, 0.5599], ["Tm", 0.8486, 0.068, 0.5358], ["Tm", 0.3986, 0.2623, 0.8286], ["Tm", 0.1831, 0.7826, 0.8317], ["O", 0.1766, 0.4528, 0.5709], ["N", 0.8403, 0.9055, 0.4806], ["O", 0.31, 0.4033, 0.7922], ["Tm", 0.2193, 0.2784, 0.9331], ["O", 0.3323, 0.198, 0.8944], ["Tm", 0.1314, 0.5591, 0.9018], ["O", 0.592, 0.8724, 0.582], ["Tm", 0.5238, 0.3, 0.6364], ["Tm", 0.0823, 0.3455, 0.6256], ["Tm", 0.2879, 0.7646, 0.9299], ["Tm", 0.13, 0.3872, 0.8119], ["Tm", 0.9262, 0.6324, 0.8441], ["O", 0.3587, 0.2152, 0.6572], ["N", 0.5231, 0.4029, 0.5118], ["O", 0.9572, 0.7451, 0.554], ["O", 0.7474, 0.5829, 0.5662], ["Tm", 0.6705, 0.9114, 0.7158], ["O", 0.7631, 0.7439, 0.6317], ["O", 0.7526, 0.534, 0.7094], ["O", 0.3412, 0.3941, 0.4588], ["O", 0.3431, 0.1932, 0.5376], ["N", 0.5751, 0.7348, 0.7159], ["Tm", 0.3186, 0.3732, 0.5341], ["O", 0.9878, 0.7834, 0.8087], ["O", 0.7973, 0.0248, 0.9447], ["Tm", 0.3972, 0.5621, 0.8177], ["O", 0.8198, 0.8249, 0.7487], ["O", 0.9593, 0.2142, 0.5538], ["Tm", 0.8357, 0.9049, 0.8167], ["O", 0.4089, 0.0689, 0.8299], ["O", 0.0963, 0.7554, 0.9029], ["O", 0.0801, 0.9279, 0.613], ["O", 0.4635, 0.4109, 0.864], ["O", 0.487, 0.7191, 0.9468], ["O", 0.576, 0.5677, 0.6411], ["O", 0.0457, 0.0022, 0.5079], ["O", 0.4465, 0.6703, 0.5725], ["Tm", 0.1594, 0.5804, 0.7123], ["O", 0.7562, 0.28, 0.8774], ["Tm", 0.4604, 0.833, 0.5378], ["Tm", 0.5315, 0.5428, 0.7102], ["O", 0.7897, 0.9942, 0.6717], ["O", 0.6456, 0.5005, 0.9448], ["Tm", 0.6051, 0.2426, 0.7389], ["O", 0.9418, 0.4658, 0.5109], ["N", 0.3715, 0.3763, 0.9706], ["O", 0.063, 0.458, 0.7498], ["O", 0.6761, 0.3827, 0.6023], ["O", 0.9429, 0.5247, 0.8992], ["O", 0.3442, 0.5566, 0.7251], ["Tm", 0.5369, 0.7579, 0.638], ["Tm", 0.3037, 0.5674, 0.6128], ["Tm", 0.6474, 0.4457, 0.8382], ["O", 0.3208, 0.9377, 0.961], ["O", 0.195, 0.7728, 0.724], ["Tm", 0.0518, 0.0965, 0.8212], ["O", 0.2031, 0.7264, 0.5017], ["O", 0.8251, 0.781, 0.8781], ["O", 0.5397, 0.0302, 0.4986], ["Tm", 0.8202, 0.3472, 0.5597], ["O", 0.425, 0.1941, 0.7524], ["O", 0.9601, 0.9982, 0.8661], ["Tm", 0.5601, 0.1966, 0.5318], ["Tm", 0.1923, 0.813, 0.6529], ["Tm", 0.6362, 0.772, 0.8825], ["O", 0.354, 0.7134, 0.6572], ["O", 0.5143, 0.1399, 0.594], ["O", 0.1966, 0.4581, 0.6621]]}, "definitions": "The barrier for holes is the channel's valence edge less the insulator's, and that for electrons is the insulator's conduction edge less the channel's. By our own rule, the glass's valence edge passes over one filled level for every 20 anions, which in oxides usually puts it 0.2 to 0.7 eV under the highest, and with nitrogen can put it further. Its conduction edge passes over up to as many empty levels that are spread over fewer than ten atoms.", "run_times": ["r²SCAN and HSE06 on the channel's crystal in our DFT code (8 atoms): 44 s on 16 vCPUs (Intel Xeon).", "melt, quench and vibrations of the glass with PET-MAD, 6 runs (102 atoms): 1,626 to 2,265 s each on 4 vCPUs (AMD EPYC).", "r²SCAN relaxation of the glass in our DFT code, 6 runs (102 atoms): 240 to 952 s each on 16 vCPUs (AMD EPYC, Intel Xeon).", "levels of the glass in our DFT code, once with HSE06 and twice with dielectric-dependent PBE0, 6 runs (102 atoms): 268 to 983 s each on 16 vCPUs (AMD EPYC, Intel Xeon).", "melt and quench of the insulator on the channel with PET-MAD, 10 runs (227 atoms): 635 to 1,503 s each on 16 vCPUs (AMD EPYC, Intel Xeon).", "r²SCAN relaxation of the stack in our DFT code, 10 runs (227 atoms): 363 to 1,202 s each on 16 vCPUs (AMD EPYC, Intel Xeon)."]}